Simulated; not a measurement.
{"formula": "Mn(BH4)2", "space_group": "P-4n2", "property": "infrared spectrum", "method": {"name": "r²SCAN, from the harmonic vibrations at Γ and the Born charges, with those charges from Berry phases, and with the electronic permittivity in HSE06", "program": "dft", "known_error": "In our tests of r²SCAN on 200 measured infrared and Raman lines of 41 crystals, half of the frequencies were within 1.6% and nine in ten within 7%, soft ones worst, but no intensity was compared with a measurement; none of those tests was on a magnet."}, "notes": ["In our tests HSE06's electronic permittivity was 5% below the measured one in MnO, and 7 to 25% below PBEsol+U's in four oxides.", "By symmetry, the optical modes are 7A1 + 8B1, seen in Raman spectra alone; 8B2 + 16E, seen in both Raman and infrared spectra; and 8A2, seen in neither.", "Only a few kinds of bond are examined in naming a mode's motion, so it may also stretch others.", "The lines are at their harmonic, transverse frequencies. Stability away from Γ wasn't calculated. Intensities are areas, averaged over directions and for a mole of the formula as it's written. A relative one has the largest as 100, and is null where symmetry forbids the line. Brackets give the direction of the field that is absorbed. Only the main shares of the kinetic energy are given.", "The remaining notes are on the crystal's structure and ground state.", "The measured crystal that matches it was made under high pressure, and may be only metastable at normal pressure.", "A real form can lie above another if it is made at high pressure or temperature. DFT can also misrank two forms, as r²SCAN puts rutile above anatase, and hcp Co above bcc.", "r²SCAN can choose the wrong magnetic order, or give one to a crystal that really has none."], "caution": "The crystal's structure or ground state is in some doubt; see the notes after the results.", "structure": {"cell": {"a": 5.552, "c": 5.908}, "sites": [["Mn", "2a", 0, 0, 0], ["B", "4f", 0.2503, 0.2497, 0.25], ["H", "8i", 0.0356, 0.2188, 0.2848], ["H", "8i", 0.1411, 0.6714, 0.9149]], "relaxed_in": "r²SCAN", "starting_structure": "a measured one from the Crystallography Open Database"}, "values": {"infrared_active_lines": 24, "strongest_line_cm-1": 2373, "its_intensity_km_per_mol": 951, "total_intensity_km_per_mol": 3549, "highest_polar_longitudinal_frequency_cm-1": 2421, "lines": [{"frequency_cm-1": 106, "symmetry": "E (⊥ c)", "relative_intensity": 0, "raman_active": true, "kinetic_energy": "H 86%", "motion": "turns BH₄ groups"}, {"frequency_cm-1": 138, "symmetry": "E (⊥ c)", "relative_intensity": 0, "raman_active": true, "kinetic_energy": "Mn 44%, H 29%, B 27%"}, {"frequency_cm-1": 151, "symmetry": "A2", "relative_intensity": null, "raman_active": false, "kinetic_energy": "H 87%", "motion": "turns BH₄ groups"}, {"frequency_cm-1": 167, "symmetry": "B2 (∥ c)", "relative_intensity": 2, "raman_active": true, "kinetic_energy": "B 49%, H 34%, Mn 16%", "motion": "shifts BH₄ groups"}, {"frequency_cm-1": 168, "symmetry": "B1", "relative_intensity": null, "raman_active": true, "kinetic_energy": "Mn 97%"}, {"frequency_cm-1": 169, "symmetry": "E (⊥ c)", "relative_intensity": 2, "raman_active": true, "kinetic_energy": "Mn 45%, B 35%, H 20%"}, {"frequency_cm-1": 192, "symmetry": "E (⊥ c)", "relative_intensity": 9, "raman_active": true, "kinetic_energy": "B 51%, Mn 31%, H 18%", "motion": "shifts BH₄ groups"}, {"frequency_cm-1": 223, "symmetry": "A1", "relative_intensity": null, "raman_active": true, "kinetic_energy": "B 73%, H 27%", "motion": "shifts BH₄ groups"}, {"frequency_cm-1": 255, "symmetry": "B2 (∥ c)", "relative_intensity": 11, "raman_active": true, "kinetic_energy": "H 73%, B 16%", "motion": "turns BH₄ groups"}, {"frequency_cm-1": 266, "symmetry": "B1", "relative_intensity": null, "raman_active": true, "kinetic_energy": "B 74%, H 24%", "motion": "shifts BH₄ groups"}, {"frequency_cm-1": 299, "symmetry": "A2", "relative_intensity": null, "raman_active": false, "kinetic_energy": "B 66%, H 34%", "motion": "shifts BH₄ groups"}, {"frequency_cm-1": 340, "symmetry": "E (⊥ c)", "relative_intensity": 37, "raman_active": true, "kinetic_energy": "B 56%, H 35%", "motion": "shifts BH₄ groups"}, {"frequency_cm-1": 389, "symmetry": "B2 (∥ c)", "relative_intensity": 16, "raman_active": true, "kinetic_energy": "B 56%, H 37%", "motion": "shifts BH₄ groups"}, {"frequency_cm-1": 420, "symmetry": "A1", "relative_intensity": null, "raman_active": true, "kinetic_energy": "H 94%", "motion": "turns BH₄ groups"}, {"frequency_cm-1": 456, "symmetry": "A2", "relative_intensity": null, "raman_active": false, "kinetic_energy": "B 79%, H 21%", "motion": "shifts BH₄ groups"}, {"frequency_cm-1": 488, "symmetry": "E (⊥ c)", "relative_intensity": 1, "raman_active": true, "kinetic_energy": "H 86%", "motion": "turns BH₄ groups"}, {"frequency_cm-1": 520, "symmetry": "E (⊥ c)", "relative_intensity": 4, "raman_active": true, "kinetic_energy": "H 86%", "motion": "turns BH₄ groups"}, {"frequency_cm-1": 551, "symmetry": "B1", "relative_intensity": null, "raman_active": true, "kinetic_energy": "H 95%", "motion": "turns BH₄ groups"}, {"frequency_cm-1": 552, "symmetry": "B2 (∥ c)", "relative_intensity": 0, "raman_active": true, "kinetic_energy": "H 94%", "motion": "turns BH₄ groups"}, {"frequency_cm-1": 563, "symmetry": "A2", "relative_intensity": null, "raman_active": false, "kinetic_energy": "H 98%", "motion": "turns BH₄ groups"}, {"frequency_cm-1": 1079, "symmetry": "E (⊥ c)", "relative_intensity": 0, "raman_active": true, "kinetic_energy": "H 87%", "motion": "bends BH₄ groups"}, {"frequency_cm-1": 1085, "symmetry": "A2", "relative_intensity": null, "raman_active": false, "kinetic_energy": "H 89%", "motion": "bends BH₄ groups"}, {"frequency_cm-1": 1086, "symmetry": "B2 (∥ c)", "relative_intensity": 0, "raman_active": true, "kinetic_energy": "H 87%", "motion": "bends BH₄ groups"}, {"frequency_cm-1": 1088, "symmetry": "E (⊥ c)", "relative_intensity": 1, "raman_active": true, "kinetic_energy": "H 89%", "motion": "bends BH₄ groups"}, {"frequency_cm-1": 1095, "symmetry": "A1", "relative_intensity": null, "raman_active": true, "kinetic_energy": "H 90%", "motion": "bends BH₄ groups"}, {"frequency_cm-1": 1104, "symmetry": "B1", "relative_intensity": null, "raman_active": true, "kinetic_energy": "H 89%", "motion": "bends BH₄ groups"}, {"frequency_cm-1": 1123, "symmetry": "E (⊥ c)", "relative_intensity": 0, "raman_active": true, "kinetic_energy": "H 100%", "motion": "bends BH₄ groups"}, {"frequency_cm-1": 1147, "symmetry": "B1", "relative_intensity": null, "raman_active": true, "kinetic_energy": "H 100%", "motion": "bends BH₄ groups"}, {"frequency_cm-1": 1148, "symmetry": "A1", "relative_intensity": null, "raman_active": true, "kinetic_energy": "H 100%", "motion": "bends BH₄ groups"}, {"frequency_cm-1": 1194, "symmetry": "E (⊥ c)", "relative_intensity": 51, "raman_active": true, "kinetic_energy": "H 83%, B 17%", "motion": "bends BH₄ groups"}, {"frequency_cm-1": 1205, "symmetry": "B2 (∥ c)", "relative_intensity": 29, "raman_active": true, "kinetic_energy": "H 83%, B 17%", "motion": "bends BH₄ groups"}, {"frequency_cm-1": 1213, "symmetry": "A2", "relative_intensity": null, "raman_active": false, "kinetic_energy": "H 87%", "motion": "bends BH₄ groups"}, {"frequency_cm-1": 1337, "symmetry": "B1", "relative_intensity": null, "raman_active": true, "kinetic_energy": "H 100%", "motion": "bends BH₄ groups"}, {"frequency_cm-1": 1339, "symmetry": "E (⊥ c)", "relative_intensity": 0, "raman_active": true, "kinetic_energy": "H 100%", "motion": "bends BH₄ groups"}, {"frequency_cm-1": 1345, "symmetry": "A1", "relative_intensity": null, "raman_active": true, "kinetic_energy": "H 100%", "motion": "bends BH₄ groups"}, {"frequency_cm-1": 2337, "symmetry": "E (⊥ c)", "relative_intensity": 8, "raman_active": true, "kinetic_energy": "H 99%", "motion": "stretches B–H symmetrically"}, {"frequency_cm-1": 2338, "symmetry": "B1", "relative_intensity": null, "raman_active": true, "kinetic_energy": "H 100%", "motion": "stretches B–H symmetrically"}, {"frequency_cm-1": 2352, "symmetry": "A1", "relative_intensity": null, "raman_active": true, "kinetic_energy": "H 99%", "motion": "stretches B–H symmetrically"}, {"frequency_cm-1": 2373, "symmetry": "E (⊥ c)", "relative_intensity": 100, "raman_active": true, "kinetic_energy": "H 92%", "motion": "stretches B–H antisymmetrically"}, {"frequency_cm-1": 2375, "symmetry": "B2 (∥ c)", "relative_intensity": 67, "raman_active": true, "kinetic_energy": "H 92%", "motion": "stretches B–H antisymmetrically"}, {"frequency_cm-1": 2397, "symmetry": "E (⊥ c)", "relative_intensity": 29, "raman_active": true, "kinetic_energy": "H 90%", "motion": "stretches B–H antisymmetrically"}, {"frequency_cm-1": 2398, "symmetry": "A1", "relative_intensity": null, "raman_active": true, "kinetic_energy": "H 90%", "motion": "stretches B–H antisymmetrically"}, {"frequency_cm-1": 2403, "symmetry": "A2", "relative_intensity": null, "raman_active": false, "kinetic_energy": "H 91%", "motion": "stretches B–H antisymmetrically"}, {"frequency_cm-1": 2410, "symmetry": "E (⊥ c)", "relative_intensity": 3, "raman_active": true, "kinetic_energy": "H 90%", "motion": "stretches B–H antisymmetrically"}, {"frequency_cm-1": 2420, "symmetry": "A2", "relative_intensity": null, "raman_active": false, "kinetic_energy": "H 92%", "motion": "stretches B–H antisymmetrically"}, {"frequency_cm-1": 2421, "symmetry": "B2 (∥ c)", "relative_intensity": 0, "raman_active": true, "kinetic_energy": "H 90%", "motion": "stretches B–H antisymmetrically"}, {"frequency_cm-1": 2431, "symmetry": "B1", "relative_intensity": null, "raman_active": true, "kinetic_energy": "H 90%", "motion": "stretches B–H antisymmetrically"}]}, "ground_state": {"method": "r²SCAN", "program": "dft", "energy_above_hull_meV_per_atom": 6, "magnetic_order": "antiferromagnetic"}, "notes_on_the_results": {"notes": ["The Born charges, as means over directions and each element's atoms, are 2.01 for Mn, 0.13 for B and −0.28 for H. A line's dipole needn't follow from the mean Born charges, since their principal values run from −0.63 to −0.04 for H.", "The remaining notes are on the crystal's structure and ground state.", "The crystal lies 6 meV per atom above another structure of this formula, one from the Materials Project in space group I4_1/acd.", "Without a U, the gap in r²SCAN of a compound with moments on an open d shell can be several times too narrow."]}, "run_times": {"this_property": ["r²SCAN finite-difference Γ-point phonons with their ground state (22 atoms, 48 k-points, spin-polarised): 2.2 min on 16 vCPUs (AMD EPYC).", "r²SCAN single point with Berry-phase polarisation, 2 runs (22 atoms, 4×4×4 k-mesh, spin-polarised): 11 to 23 s each on 4 vCPUs (AMD EPYC).", "r²SCAN single point with Berry-phase polarisation, 17 runs (22 atoms, 4×4×4 k-mesh, spin-polarised): 5 to 10 s each on 16 vCPUs (AMD EPYC), summing to 2.0 min.", "HSE06 single point (22 atoms, 3×3×3 k-mesh, spin-polarised): 15 s on 16 vCPUs (AMD EPYC).", "HSE06 DFPT permittivity and Born charges with their ground state (22 atoms, 3×3×3 k-mesh, further k-points of its own for the field's response, spin-polarised): 65 s on 16 vCPUs (AMD EPYC).", "Together these used 91 vCPU-minutes."]}}